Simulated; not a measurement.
{"formula": "ZnS", "space_group": "P3m1", "property": "spin–orbit splittings at the band edges", "method": {"name": "r²SCAN with spin–orbit coupling", "program": "dft", "known_error": "In our tests on 11 semiconductors with no atom heavier than tellurium, r²SCAN's split-off energies were typically 5% under the measured ones (in Carrier and Wei, arXiv:cond-mat/0403409), while its gaps are usually too narrow, and its spin splittings have had only one test against measurement (Sakano et al., arXiv:1205.3005)."}, "notes": ["The bands, and so the gap, were made self-consistent with spin–orbit coupling, with no atom moved.", "The remaining notes are on the crystal's structure and ground state.", "The gap in r²SCAN is typically 20 to 30% too narrow, by our tests."], "values": {"r²SCAN_gap_without_the_coupling_eV": 2.71, "r²SCAN_gap_with_the_coupling_eV": 2.7, "valence_top_at": "Γ", "conduction_bottom_at": "Γ", "valence_spin_splitting_meV": 0, "valence_spin_splitting_coefficient_α_eV_Å": "under 0.05", "conduction_spin_splitting_meV": 0, "conduction_spin_splitting_coefficient_α_eV_Å": "under 0.05"}, "measured": ["Measured on ZnS (β, F-43m): band gap 3.6 eV (0 K).", "Measured on ZnS (phase not stated): band gap 3.8 eV (direct).", "Measured on ZnS (sphalerite, F-43m): band gap 3.6 eV (at Γ)."], "structure": {"cell": {"a": 3.81, "c": 62.275}, "sites": [["Zn", "1a", 0, 0, 0], ["Zn", "1a", 0, 0, 0.1001], ["Zn", "1a", 0, 0, 0.25], ["Zn", "1a", 0, 0, 0.3501], ["Zn", "1a", 0, 0, 0.5], ["Zn", "1a", 0, 0, 0.65], ["Zn", "1a", 0, 0, 0.8], ["Zn", "1b", "1/3", "2/3", 0.15], ["Zn", "1b", "1/3", "2/3", 0.3], ["Zn", "1b", "1/3", "2/3", 0.45], ["Zn", "1b", "1/3", "2/3", 0.6], ["Zn", "1b", "1/3", "2/3", 0.7001], ["Zn", "1b", "1/3", "2/3", 0.85], ["Zn", "1b", "1/3", "2/3", 0.9501], ["Zn", "1c", "2/3", "1/3", 0.05], ["Zn", "1c", "2/3", "1/3", 0.2], ["Zn", "1c", "2/3", "1/3", 0.4], ["Zn", "1c", "2/3", "1/3", 0.55], ["Zn", "1c", "2/3", "1/3", 0.75], ["Zn", "1c", "2/3", "1/3", 0.9], ["S", "1a", 0, 0, 0.0375], ["S", "1a", 0, 0, 0.1375], ["S", "1a", 0, 0, 0.2874], ["S", "1a", 0, 0, 0.3875], ["S", "1a", 0, 0, 0.5375], ["S", "1a", 0, 0, 0.6875], ["S", "1a", 0, 0, 0.8375], ["S", "1b", "1/3", "2/3", 0.1875], ["S", "1b", "1/3", "2/3", 0.3376], ["S", "1b", "1/3", "2/3", 0.4875], ["S", "1b", "1/3", "2/3", 0.6374], ["S", "1b", "1/3", "2/3", 0.7375], ["S", "1b", "1/3", "2/3", 0.8874], ["S", "1b", "1/3", "2/3", 0.9875], ["S", "1c", "2/3", "1/3", 0.0876], ["S", "1c", "2/3", "1/3", 0.2375], ["S", "1c", "2/3", "1/3", 0.4375], ["S", "1c", "2/3", "1/3", 0.5875], ["S", "1c", "2/3", "1/3", 0.7875], ["S", "1c", "2/3", "1/3", 0.9375]], "relaxed_in": "r²SCAN", "starting_structure": "a calculated one from the Materials Project"}, "ground_state": {"method": "r²SCAN", "program": "dft", "energy_above_hull_meV_per_atom": 0, "magnetic_order": "none"}, "notes_on_the_results": {"notes": ["Without the coupling, the conduction edge at Γ has three levels within 186 meV. With it, the second pair of levels there lies 185 meV higher than the first, and the third 186 meV higher. The closest fit to one threefold level has a split-off energy of under 1 meV. That doesn't count as a value, since unrelated levels can fit so small an energy by chance.", "Without the coupling, the valence edge isn't a threefold level that lies clear of the other bands, so it gets no split-off energy.", "Spins at the valence edge: the band's two branches lie within 1 meV of each other. Near Γ they have no splitting that is linear in k, or one with a coefficient under 0.05 eV Å.", "Spins at the conduction edge: the band's two branches lie within 1 meV of each other. Near Γ they have no splitting that is linear in k, or one with a coefficient under 0.05 eV Å."]}, "run_times": {"this_property": ["r²SCAN+SOC single point with band energies (40 atoms, 36 k-points, with a search for the band edges over many further k-points): 3.1 min on 16 vCPUs (AMD EPYC)."]}}